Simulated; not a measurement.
{"material": "amorphous SiO₂/largely crystalline HfO₂ with an oxide layer of 75% Y and 25% Lu", "family": "dipole layers between amorphous silica and largely crystalline hafnia", "design": {"dopant": "Y", "codopant": "Lu", "share": 25}, "added_cations_1e14_per_cm2": {"Lu": 1.81, "Y": 5.44}, "method": "Learned potentials made this structure. NEP89 quenched the two films, and PET-MAD relaxed them, and then, with every mass set to 25 u, melted the middle of the stack at 5000 K, held it at 3200 K for 4.5 ps, cooled it to 1400 K in 9 ps and then to 100 K, and relaxed it. r²SCAN at 500 eV (PAW, Γ point, dipole correction) then relaxed it for up to 12 steps, towards 0.12 eV/Å. Atoms tagged 0 stayed where the potentials put them, and those tagged 2 moved as one body. The undoped stacks' and crystalline oxides' values were calculated beforehand in the DFT code, with the same PAW files. A threshold shift is the vacuum step of a blank, which is the same stack with a layer of HfO₂, less this stack's.", "check_against_measurements": "This method missed its check: for six elements, differences between mean shifts were 0.32 V off, where 0.25 was allowed and predicting no change gives 0.44. That supports a large change's direction, and not its size. The other quantities are unchecked. No measured shift was compared for Lu. Measured with Y alone, in other stacks: −0.14 V for 0.1 nm of its oxide, and −0.22 V for 0.7 nm (Zheng et al., IEEE Transactions on Electron Devices, 2022).", "limits": "There is no silicon channel, gate metal or fixed charge, and the layer was put at the interface by hand. The potentials have no explicit long-range electrostatics. PET-MAD's energies favour large dipoles more than r²SCAN's do, so it probably exaggerates differences between layers. The slab's free faces can set its gap. The melt's height is fixed by an assumed volume for each oxide, which the added thickness mostly repeats.", "note": "This is one small glass. Its step scatters from glass to glass by 0.6 to 1.2 V, depending on the layer, so only the mean of many is a prediction. A state's shares are as the DFT code divides it among the atoms, and another division would give other shares.", "zero_of_the_shifts": "The blank only adds HfO₂ to HfO₂, which should shift nothing, yet its vacuum step lies 0.26 ± 0.05 V from that of the stack with no layer, for an unknown cause. So the zero of these shifts is unsure by about that much, and those from the blank were mostly more negative than the measured ones.", "threshold_shift_of_all_cells_V": {"mean": -0.288, "standard_error": 0.077, "cells": 128, "mean_from_the_stack_with_no_layer": -0.024}, "r2SCAN": {"vacuum_step_hafnia_less_silica_eV": -1.203, "slab_gap_eV": 4.1, "highest_filled_state_shares": {"O": 0.94, "Si": 0.01, "Hf": 0.0, "Lu": 0.02, "Y": 0.02}, "lowest_empty_state_shares": {"O": 0.39, "Si": 0.0, "Hf": 0.61, "Lu": 0.0, "Y": 0.0}, "threshold_shift_V": -0.703, "largest_force_left_eV_per_angstrom": 0.092, "dopants": {"Lu": {"effective_coordination_number": 4.29, "oxygen_bond_angstrom": 2.165, "share_of_its_oxygens_on_Si": 0.75, "share_of_its_oxygens_on_Hf": 0.0}, "Y": {"effective_coordination_number": 4.95, "oxygen_bond_angstrom": 2.272, "share_of_its_oxygens_on_Si": 0.7, "share_of_its_oxygens_on_Hf": 0.26}}, "Si_O_Si_bridges": 39, "oxygens_on_one_Si": 18, "O_O_bonds": 0}, "structure_from_the_learned_potentials": {"cell_angstrom": [10.5, 10.5, 29.0], "elements": "O O O O O Si O Si O O O O Si O Si O Si O Si O O O O Si O Si Si Si O Si O O O Si O Si Si O Si Si O O Si O O Si O Si O O O O O O O Si Si O O O O Si O O O O O O Si O O Si O Hf O O O O Hf Hf O O Hf O O Hf O O Hf O Hf O O O O O Hf O Hf O O O O O O O Hf O O O Hf Hf Hf O O Hf O Hf Hf O O O Hf Hf Hf O O O O O O Hf Hf Hf O O Hf O O O O O O Hf O O Lu O Y Y O O O O O Y Lu O Y Y O Y O O", "tags": "00010111010101100110000000010110111000000010110111001100010111111011110112222121121122112121222212112222122121122112121222111122211211121111121211111111111111111111", "positions_angstrom": [[1.98, 3.914, 7.808], [7.871, 2.614, 7.926], [5.545, 5.747, 6.43], [5.432, 8.659, 10.444], [4.013, 0.08, 5.85], [1.344, 1.836, 11.738], [5.507, 5.572, 10.198], [1.091, 6.021, 13.901], [9.98, 6.447, 5.048], [0.094, 2.275, 18.171], [4.756, 4.007, 8.198], [2.726, 2.644, 11.536], [0.583, 4.335, 8.538], [7.52, 9.642, 9.298], [4.983, 5.981, 11.672], [0.914, 9.46, 8.788], [7.845, 2.907, 6.311], [7.092, 2.74, 14.74], [2.102, 10.462, 9.414], [8.814, 4.104, 5.79], [8.344, 1.584, 5.476], [6.611, 7.559, 8.107], [1.002, 4.284, 5.394], [5.262, 9.753, 6.466], [1.362, 9.98, 6.274], [8.335, 0.04, 5.998], [10.143, 5.045, 5.889], [0.355, 4.784, 11.502], [5.351, 8.254, 5.842], [7.271, 5.63, 15.898], [0.268, 3.134, 11.841], [2.798, 0.661, 8.102], [1.469, 5.548, 12.356], [4.065, 8.713, 11.328], [8.545, 6.072, 16.758], [9.176, 7.733, 5.687], [5.084, 4.227, 6.628], [10.095, 8.07, 6.983], [2.203, 3.553, 6.22], [0.196, 9.522, 7.339], [6.27, 3.27, 6.06], [4.989, 9.603, 8.053], [4.268, 3.016, 11.947], [9.394, 0.018, 7.253], [8.691, 1.698, 10.401], [5.773, 4.08, 9.588], [2.123, 1.965, 5.915], [5.77, 3.186, 15.726], [9.373, 5.223, 12.036], [7.444, 3.983, 9.754], [6.756, 10.362, 6.337], [8.835, 9.25, 5.069], [3.757, 7.098, 11.577], [4.092, 9.264, 12.847], [10.26, 2.956, 8.71], [2.582, 0.539, 6.502], [6.294, 7.138, 6.56], [3.003, 9.556, 10.386], [7.734, 7.048, 5.879], [4.434, 3.898, 15.229], [4.37, 4.62, 12.35], [7.714, 1.199, 14.791], [1.102, 0.785, 12.908], [9.234, 9.05, 11.942], [1.157, 0.962, 10.309], [10.331, 5.324, 7.491], [5.155, 2.937, 10.564], [0.709, 5.068, 9.955], [8.618, 2.842, 9.31], [4.658, 1.993, 13.092], [3.7, 4.014, 5.812], [6.158, 8.879, 9.005], [5.361, 1.762, 16.414], [1.86, 7.401, 22.424], [5.357, 0.718, 23.952], [0.109, 1.032, 22.125], [5.356, 3.526, 23.89], [1.687, 4.862, 19.968], [8.86, 2.151, 22.419], [5.311, 1.239, 18.451], [1.927, 7.698, 20.3], [1.857, 0.719, 23.947], [3.426, 3.642, 19.848], [1.842, 10.174, 19.796], [5.361, 8.779, 23.898], [5.36, 7.402, 22.428], [6.884, 10.362, 18.064], [6.52, 0.177, 14.524], [3.61, 10.067, 23.523], [4.015, 5.273, 18.847], [0.111, 10.069, 23.521], [8.484, 0.731, 16.173], [3.609, 1.033, 22.132], [8.86, 5.966, 23.949], [5.355, 5.965, 23.952], [7.113, 8.81, 21.947], [1.895, 0.978, 17.947], [0.109, 6.285, 22.13], [8.912, 0.971, 18.171], [5.363, 7.706, 20.158], [1.858, 5.965, 23.945], [3.609, 6.286, 22.129], [1.856, 3.526, 23.884], [7.109, 6.286, 22.136], [1.647, 4.997, 17.266], [3.603, 3.555, 21.934], [0.107, 4.815, 23.514], [3.72, 10.436, 18.095], [0.109, 8.806, 21.944], [7.145, 7.874, 18.225], [0.182, 3.441, 19.824], [3.605, 4.815, 23.516], [5.358, 2.151, 22.423], [8.932, 2.348, 20.317], [6.792, 5.437, 19.143], [7.111, 10.068, 23.528], [5.364, 2.694, 20.141], [1.858, 2.15, 22.416], [7.054, 9.18, 19.82], [1.862, 8.777, 23.893], [8.858, 3.527, 23.888], [0.104, 3.556, 21.931], [2.023, 6.332, 18.605], [5.375, 6.663, 18.365], [0.172, 9.013, 19.707], [3.461, 2.46, 18.276], [7.107, 3.56, 21.937], [7.109, 1.036, 22.138], [8.861, 8.778, 23.901], [0.138, 10.211, 17.926], [6.034, 6.692, 12.7], [7.107, 4.816, 23.52], [7.324, 3.625, 19.819], [3.583, 9.132, 19.753], [8.769, 7.715, 20.315], [8.864, 0.72, 23.949], [8.736, 6.492, 18.667], [1.856, 2.322, 20.308], [6.025, 6.731, 16.091], [7.26, 2.322, 18.36], [8.868, 10.175, 19.766], [3.618, 8.809, 21.942], [0.139, 7.326, 18.47], [8.86, 7.405, 22.429], [2.192, 1.476, 16.049], [8.323, 8.552, 14.592], [8.401, 7.126, 13.048], [0.082, 7.288, 13.824], [10.06, 9.766, 13.752], [6.868, 9.071, 16.102], [9.172, 4.753, 19.516], [0.457, 4.568, 14.5], [3.564, 7.709, 18.204], [2.5, 6.262, 14.669], [4.744, 9.003, 15.502], [4.29, 0.423, 14.528], [9.212, 10.22, 10.22], [5.328, 10.325, 20.073], [4.386, 7.329, 14.282], [2.32, 3.779, 15.72], [6.596, 4.305, 16.587], [9.09, 3.665, 13.633], [7.832, 5.392, 14.392], [8.929, 1.339, 13.723]]}, "structure_after_r2SCAN": {"cell_angstrom": [10.5, 10.5, 29.0], "elements": "O O O O O Si O Si O O O O Si O Si O Si O Si O O O O Si O Si Si Si O Si O O O Si O Si Si O Si Si O O Si O O Si O Si O O O O O O O Si Si O O O O Si O O O O O O Si O O Si O Hf O O O O Hf Hf O O Hf O O Hf O O Hf O Hf O O O O O Hf O Hf O O O O O O O Hf O O O Hf Hf Hf O O Hf O Hf Hf O O O Hf Hf Hf O O O O O O Hf Hf Hf O O Hf O O O O O O Hf O O Lu O Y Y O O O O O Y Lu O Y Y O Y O O", "tags": "00010111010101100110000000010110111000000010110111001100010111111011110112222121121122112121222212112222122121122112121222111122211211121111121211111111111111111111", "positions_angstrom": [[1.98, 3.914, 7.808], [7.871, 2.614, 7.926], [5.545, 5.747, 6.43], [5.486, 8.743, 10.437], [4.013, 0.08, 5.85], [1.452, 1.911, 11.673], [5.498, 5.649, 10.122], [1.238, 6.201, 13.794], [9.98, 6.447, 5.048], [0.416, 2.578, 17.946], [4.756, 4.007, 8.198], [2.849, 2.662, 11.391], [0.583, 4.335, 8.538], [7.539, 9.691, 9.218], [5.019, 6.066, 11.608], [0.914, 9.46, 8.788], [7.845, 2.907, 6.311], [7.281, 2.953, 14.51], [2.101, 10.475, 9.411], [8.814, 4.104, 5.79], [8.344, 1.584, 5.476], [6.611, 7.559, 8.107], [1.002, 4.284, 5.394], [5.262, 9.753, 6.466], [1.362, 9.98, 6.274], [8.335, 0.04, 5.998], [10.143, 5.045, 5.889], [0.501, 4.89, 11.441], [5.351, 8.254, 5.842], [7.566, 5.857, 15.749], [0.425, 3.243, 11.8], [2.798, 0.661, 8.102], [1.602, 5.7, 12.257], [4.122, 8.808, 11.321], [8.856, 6.337, 16.562], [9.176, 7.733, 5.687], [5.084, 4.227, 6.628], [10.095, 8.07, 6.983], [2.203, 3.553, 6.22], [0.196, 9.522, 7.339], [6.27, 3.27, 6.06], [4.989, 9.603, 8.053], [4.339, 3.114, 11.904], [9.394, 0.018, 7.253], [8.66, 1.81, 10.418], [5.809, 4.152, 9.552], [2.123, 1.965, 5.915], [6.027, 3.47, 15.543], [9.514, 5.334, 11.933], [7.489, 4.126, 9.663], [6.756, 10.362, 6.337], [8.835, 9.25, 5.069], [3.816, 7.2, 11.561], [4.188, 9.382, 12.824], [10.26, 2.956, 8.71], [2.582, 0.539, 6.502], [6.294, 7.138, 6.56], [3.016, 9.598, 10.388], [7.734, 7.048, 5.879], [4.735, 4.307, 15.121], [4.373, 4.719, 12.272], [7.877, 1.397, 14.59], [1.26, 0.884, 12.867], [9.36, 9.153, 11.791], [1.165, 1.012, 10.272], [10.331, 5.324, 7.491], [5.301, 3.005, 10.581], [0.814, 5.133, 9.893], [8.61, 2.921, 9.296], [4.68, 2.19, 13.141], [3.7, 4.014, 5.812], [6.18, 8.905, 8.981], [5.611, 2.066, 16.25], [2.204, 7.768, 22.204], [5.701, 1.085, 23.732], [0.453, 1.398, 21.906], [5.7, 3.892, 23.67], [2.023, 5.197, 19.787], [9.204, 2.518, 22.199], [5.638, 1.56, 18.275], [2.259, 8.027, 20.083], [2.201, 1.085, 23.727], [3.758, 3.971, 19.633], [2.164, 10.491, 19.574], [5.705, 9.145, 23.678], [5.705, 7.769, 22.209], [7.174, 10.658, 17.865], [6.664, 0.388, 14.411], [3.954, 10.433, 23.304], [4.344, 5.591, 18.648], [0.455, 10.435, 23.302], [8.724, 1.008, 15.959], [3.953, 1.399, 21.912], [9.204, 6.332, 23.729], [5.699, 6.331, 23.732], [7.458, 9.177, 21.727], [2.218, 1.287, 17.792], [0.453, 6.651, 21.91], [9.228, 1.272, 17.934], [5.701, 8.042, 19.958], [2.202, 6.331, 23.725], [3.953, 6.652, 21.909], [2.2, 3.892, 23.665], [7.453, 6.653, 21.917], [1.95, 5.24, 17.132], [3.947, 3.921, 21.715], [0.451, 5.181, 23.294], [4.051, 10.745, 17.897], [0.453, 9.172, 21.724], [7.481, 8.181, 18.026], [0.52, 3.775, 19.589], [3.95, 5.182, 23.296], [5.702, 2.517, 22.203], [9.284, 2.693, 20.106], [7.128, 5.758, 18.946], [7.455, 10.435, 23.308], [5.698, 3.035, 19.929], [2.202, 2.517, 22.196], [7.376, 9.506, 19.607], [2.207, 9.143, 23.673], [9.202, 3.893, 23.668], [0.448, 3.923, 21.711], [2.351, 6.638, 18.407], [5.701, 6.967, 18.179], [0.49, 9.328, 19.48], [3.77, 2.777, 18.079], [7.452, 3.926, 21.717], [7.454, 1.402, 21.918], [9.205, 9.144, 23.681], [0.457, 10.508, 17.71], [6.122, 6.753, 12.601], [7.452, 5.182, 23.301], [7.67, 3.946, 19.602], [3.914, 9.448, 19.538], [9.123, 8.051, 20.094], [9.208, 1.086, 23.729], [9.071, 6.812, 18.448], [2.179, 2.647, 20.081], [6.314, 6.937, 15.978], [7.592, 2.608, 18.175], [9.19, 10.507, 19.539], [3.962, 9.175, 21.722], [0.473, 7.639, 18.247], [9.205, 7.771, 22.21], [2.561, 1.704, 15.874], [8.452, 8.715, 14.396], [8.543, 7.27, 12.855], [0.227, 7.46, 13.686], [10.197, 9.885, 13.597], [7.08, 9.29, 15.937], [9.504, 5.072, 19.277], [0.634, 4.755, 14.416], [3.894, 8.014, 18.006], [2.654, 6.449, 14.548], [4.956, 9.156, 15.433], [4.397, 0.598, 14.553], [9.234, 10.345, 10.106], [5.65, 10.66, 19.89], [4.576, 7.472, 14.222], [2.61, 4.047, 15.55], [6.953, 4.501, 16.422], [9.277, 3.809, 13.546], [8.058, 5.591, 14.235], [9.065, 1.476, 13.497]]}, "run_times": ["melt and quench of 2 cells with the learned potential PET-MAD, 64 runs (164 atoms): 2,551 to 5,134 s each on 4 vCPUs (AMD EPYC, Intel Xeon).", "r²SCAN relaxation, 128 runs (164 atoms): 140 to 786 s each on 16 vCPUs (AMD EPYC, Intel Xeon).", "HSE06 single point, 4 runs (164 atoms): 558 to 772 s each on 16 vCPUs (AMD EPYC)."]}